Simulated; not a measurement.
{"formula": "Al3Sn(BO3)4", "space_group": "R32", "property": "infrared spectrum", "method": {"name": "r²SCAN, from the harmonic vibrations at Γ and the Born charges, with those charges from Berry phases, and with the electronic permittivity in HSE06", "program": "dft", "known_error": "In our tests of r²SCAN on 200 measured infrared and Raman lines of 41 crystals, half of the frequencies were within 1.6% and nine in ten within 7%, soft ones worst, but no intensity was compared with a measurement; none of those tests was on a magnet."}, "notes": ["In our tests HSE06's electronic permittivity was 5% below the measured one in MnO, and 7 to 25% below PBEsol+U's in four oxides.", "By symmetry, the optical modes are 7A1, seen in Raman spectra alone; 12A2, seen in infrared spectra alone; and 19E, seen in both Raman and infrared spectra.", "Only a few kinds of bond are examined in naming a mode's motion, so it may also stretch others.", "The lines are at their harmonic, transverse frequencies. Stability away from Γ wasn't calculated. Intensities are areas, averaged over directions and for a mole of the formula as it's written. A relative one has the largest as 100, and is null where symmetry forbids the line. Brackets give the direction of the field that is absorbed. Only the main shares of the kinetic energy are given.", "The values leave out spin–orbit coupling.", "The remaining notes are on the crystal's structure and ground state.", "r²SCAN can choose the wrong magnetic order, or give one to a crystal that really has none."], "caution": "Some of these results are doubtful; see the notes after them.", "structure": {"cell": {"a": 9.305, "c": 7.185}, "sites": [["Al", "9d", 0.5569, 0, 0], ["Sn", "3a", 0, 0, 0], ["B", "3b", 0, 0, 0.5], ["B", "9e", 0.4446, 0, 0.5], ["O", "9e", 0.5918, 0, 0.5], ["O", "9e", 0.8515, 0, 0.5], ["O", "18f", 0.0335, 0.2185, 0.1867]], "relaxed_in": "r²SCAN", "starting_structure": "a calculated one from the Alexandria database"}, "values": {"infrared_active_lines": 31, "strongest_line_cm-1": 1260, "its_intensity_km_per_mol": 4952, "total_intensity_km_per_mol": 19509, "highest_polar_longitudinal_frequency_cm-1": 1422, "lines": [{"frequency_cm-1": 91, "symmetry": "A2 (∥ c)", "relative_intensity": 2, "raman_active": false, "kinetic_energy": "O 90%", "motion": "turns BO₃ groups"}, {"frequency_cm-1": 105, "symmetry": "A2 (∥ c)", "relative_intensity": 5, "raman_active": false, "kinetic_energy": "Sn 70%, O 20%"}, {"frequency_cm-1": 117, "symmetry": "E (⊥ c)", "relative_intensity": 8, "raman_active": true, "kinetic_energy": "Sn 68%, O 19%"}, {"frequency_cm-1": 219, "symmetry": "E (⊥ c)", "relative_intensity": 2, "raman_active": true, "kinetic_energy": "O 88%"}, {"frequency_cm-1": 241, "symmetry": "A2 (∥ c)", "relative_intensity": 0, "raman_active": false, "kinetic_energy": "O 95%", "motion": "turns BO₃ groups"}, {"frequency_cm-1": 257, "symmetry": "A1", "relative_intensity": null, "raman_active": true, "kinetic_energy": "O 62%, Al 24%", "motion": "shifts BO₃ groups"}, {"frequency_cm-1": 259, "symmetry": "E (⊥ c)", "relative_intensity": 0, "raman_active": true, "kinetic_energy": "O 55%, Al 38%"}, {"frequency_cm-1": 272, "symmetry": "E (⊥ c)", "relative_intensity": 5, "raman_active": true, "kinetic_energy": "O 78%, B 16%", "motion": "shifts BO₃ groups"}, {"frequency_cm-1": 280, "symmetry": "A2 (∥ c)", "relative_intensity": 4, "raman_active": false, "kinetic_energy": "O 73%", "motion": "shifts BO₃ groups"}, {"frequency_cm-1": 308, "symmetry": "A2 (∥ c)", "relative_intensity": 2, "raman_active": false, "kinetic_energy": "Al 49%, O 47%"}, {"frequency_cm-1": 329, "symmetry": "E (⊥ c)", "relative_intensity": 11, "raman_active": true, "kinetic_energy": "O 87%", "motion": "turns BO₃ groups"}, {"frequency_cm-1": 360, "symmetry": "E (⊥ c)", "relative_intensity": 6, "raman_active": true, "kinetic_energy": "O 93%", "motion": "turns BO₃ groups"}, {"frequency_cm-1": 375, "symmetry": "A2 (∥ c)", "relative_intensity": 13, "raman_active": false, "kinetic_energy": "O 48%, Al 42%"}, {"frequency_cm-1": 379, "symmetry": "A1", "relative_intensity": null, "raman_active": true, "kinetic_energy": "O 65%, Al 33%"}, {"frequency_cm-1": 384, "symmetry": "E (⊥ c)", "relative_intensity": 2, "raman_active": true, "kinetic_energy": "Al 48%, O 44%"}, {"frequency_cm-1": 422, "symmetry": "E (⊥ c)", "relative_intensity": 2, "raman_active": true, "kinetic_energy": "O 80%"}, {"frequency_cm-1": 456, "symmetry": "A2 (∥ c)", "relative_intensity": 5, "raman_active": false, "kinetic_energy": "O 59%, Al 24%, B 17%", "motion": "stretches Al–O"}, {"frequency_cm-1": 480, "symmetry": "E (⊥ c)", "relative_intensity": 20, "raman_active": true, "kinetic_energy": "O 50%, Al 42%", "motion": "stretches Al–O"}, {"frequency_cm-1": 488, "symmetry": "E (⊥ c)", "relative_intensity": 54, "raman_active": true, "kinetic_energy": "Al 51%, O 42%", "motion": "stretches Al–O"}, {"frequency_cm-1": 493, "symmetry": "A2 (∥ c)", "relative_intensity": 4, "raman_active": false, "kinetic_energy": "O 53%, Al 30%, B 16%", "motion": "stretches Al–O"}, {"frequency_cm-1": 517, "symmetry": "E (⊥ c)", "relative_intensity": 0, "raman_active": true, "kinetic_energy": "O 59%, Al 38%", "motion": "stretches Al–O"}, {"frequency_cm-1": 546, "symmetry": "A1", "relative_intensity": null, "raman_active": true, "kinetic_energy": "O 68%, Al 30%", "motion": "stretches Al–O"}, {"frequency_cm-1": 601, "symmetry": "E (⊥ c)", "relative_intensity": 3, "raman_active": true, "kinetic_energy": "O 74%", "motion": "bends BO₃ groups"}, {"frequency_cm-1": 637, "symmetry": "A1", "relative_intensity": null, "raman_active": true, "kinetic_energy": "O 79%", "motion": "bends BO₃ groups"}, {"frequency_cm-1": 654, "symmetry": "A2 (∥ c)", "relative_intensity": 3, "raman_active": false, "kinetic_energy": "O 80%", "motion": "bends BO₃ groups"}, {"frequency_cm-1": 665, "symmetry": "A2 (∥ c)", "relative_intensity": 28, "raman_active": false, "kinetic_energy": "B 70%, O 30%", "motion": "bends BO₃ groups"}, {"frequency_cm-1": 670, "symmetry": "E (⊥ c)", "relative_intensity": 0, "raman_active": true, "kinetic_energy": "O 79%, B 17%", "motion": "bends BO₃ groups"}, {"frequency_cm-1": 699, "symmetry": "E (⊥ c)", "relative_intensity": 5, "raman_active": true, "kinetic_energy": "O 78%, B 19%", "motion": "bends BO₃ groups"}, {"frequency_cm-1": 736, "symmetry": "E (⊥ c)", "relative_intensity": 5, "raman_active": true, "kinetic_energy": "B 51%, O 47%", "motion": "bends BO₃ groups"}, {"frequency_cm-1": 769, "symmetry": "A2 (∥ c)", "relative_intensity": 7, "raman_active": false, "kinetic_energy": "B 66%, O 33%", "motion": "bends BO₃ groups"}, {"frequency_cm-1": 969, "symmetry": "A1", "relative_intensity": null, "raman_active": true, "kinetic_energy": "O 100%", "motion": "stretches B–O symmetrically"}, {"frequency_cm-1": 990, "symmetry": "E (⊥ c)", "relative_intensity": 2, "raman_active": true, "kinetic_energy": "O 99%", "motion": "stretches B–O symmetrically"}, {"frequency_cm-1": 1018, "symmetry": "A1", "relative_intensity": null, "raman_active": true, "kinetic_energy": "O 98%", "motion": "stretches B–O symmetrically"}, {"frequency_cm-1": 1260, "symmetry": "E (⊥ c)", "relative_intensity": 100, "raman_active": true, "kinetic_energy": "B 74%, O 26%", "motion": "stretches B–O antisymmetrically"}, {"frequency_cm-1": 1290, "symmetry": "E (⊥ c)", "relative_intensity": 87, "raman_active": true, "kinetic_energy": "B 72%, O 28%", "motion": "stretches B–O antisymmetrically"}, {"frequency_cm-1": 1293, "symmetry": "A2 (∥ c)", "relative_intensity": 0, "raman_active": false, "kinetic_energy": "B 72%, O 28%", "motion": "stretches B–O antisymmetrically"}, {"frequency_cm-1": 1318, "symmetry": "E (⊥ c)", "relative_intensity": 9, "raman_active": true, "kinetic_energy": "B 68%, O 32%", "motion": "stretches B–O antisymmetrically"}, {"frequency_cm-1": 1330, "symmetry": "A1", "relative_intensity": null, "raman_active": true, "kinetic_energy": "B 71%, O 28%", "motion": "stretches B–O antisymmetrically"}]}, "ground_state": {"method": "r²SCAN", "program": "dft", "energy_above_hull_meV_per_atom": 56, "magnetic_order": "antiferromagnetic"}, "notes_on_the_results": {"notes": ["The second strongest line, at 1290 cm⁻¹, is 87% as strong as the strongest, so a small error could make them change places.", "The Born charges, as means over directions and each element's atoms, are 3.26 for Al, 4.30 for Sn, 2.26 for B and −1.93 for O. A line's dipole needn't follow from the mean Born charges, since their principal values run from 1.05 to 3.48 for B and from −2.76 to −1.10 for O.", "The remaining notes are on the crystal's structure and ground state.", "In r²SCAN, a gap as narrow as this crystal's is often half the real one, or less.", "By the formula's charges, its Sn has a partly filled s shell, so in the real crystal those ions may split into two valences, and have no moments. In our tests the lowest forms of BaBiO₃, SrBiO₃ and BiO₂ had two Bi sites and no moments."]}, "run_times": {"this_property": ["r²SCAN finite-difference Γ-point phonons with their ground state (80 atoms, 4×4×4 k-mesh, spin-polarised): 82 min on 16 vCPUs (Intel Xeon).", "r²SCAN single point with Berry-phase polarisation, 41 runs (80 atoms, 4×4×4 k-mesh, spin-polarised): 34 s to 4.6 min each on 16 vCPUs (Intel Xeon), summing to 1.8 h.", "HSE06 single point (80 atoms, 16 k-points, spin-polarised): 5.6 min on 16 vCPUs (Intel Xeon).", "HSE06 DFPT permittivity and Born charges with their ground state (80 atoms, 16 k-points, further k-points of its own for the field's response, spin-polarised): 36 min on 32 vCPUs (Intel Xeon).", "Together these used 72 vCPU-hours."]}}